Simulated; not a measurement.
{"material": "Ti on ZnSe(110)", "family": "semiconductors under one contact", "design": {"semiconductor": "ZnSe", "face": "(110)", "contact": "Ti"}, "name": "Ti on ZnSe(110)", "semiconductor": "ZnSe", "semiconductor_face": "(110)", "contact": "Ti", "contact_structure": "hcp", "contact_space_group": "P6_3/mmc", "spin": "none, so any magnetic order is left out", "terminating_element": null, "segregated_element": null, "method": "Periodic cells of alternating semiconductor and contact, each with two interfaces and its own orientation of the contact, which takes the strain. The learned potential PET-MAD chose each cell's endings and arrangement. Our DFT code then relaxed all but the semiconductor's middle in r²SCAN (PAW, 480 eV). A barrier joins r²SCAN's Fermi level to the bulk's HSE06 band edges through the electrostatic potential in that middle, with spin–orbit coupling in the valence edge. It and the interface energy are means of the cell's two interfaces. The interface energy is against the bulk semiconductor and the strained contact, whose strain energy is the learned potential's, at the chemical potentials given, and against the pure element for any added atoms. A relaxation has settled once its forces are under 0.12 eV/Å and the next step promises under 0.03 eV, or once they are under 0.35 eV/Å and two steps have gained under 0.03 eV.", "check_against_measurements": {"summary": "The calculated electron barriers were compared with 84 published values, for cleanly laid metals and a few silicides on 16 semiconductors, and their difference between two semiconductors under one contact was 0.42 eV off (root mean square), or 0.38 eV without two partly finished cases. Diamond, SiC, GaN and ZnO were then set aside, as their barriers had been 0.6 to 1.2 eV off in separate checks of changing the contact, and on the other eleven it was 0.30 eV off, against 0.58 eV for predicting none, with barriers that were 0.16 eV too low on average, and nearly 0.4 eV on ZnS, ZnTe and CdTe. The difference between two contacts on one III–V crystal was worse than predicting none, and so was that between two nitrides or other such compounds on Si or Ge. On Ge, counting a later comparison, six of the seven contacts that were calculated under 0.35 eV measure 0.49 to 0.60. The ordered alloys, InAs, GaSb, AlSb, AlP, BP, BAs, BeTe, CdSe, the polar faces of CdS, compound contacts on any of these but Si and Ge, hole barriers, interface energies and the effect of changing the face are unchecked.", "properties": {"electron barrier": {"bar": "missed, with an error in a change of 0.42 eV, against a bar of 0.40 and 1.50 for predicting no change, once two partly finished cases are counted", "least_change_taken_as_resolved": "0.45 eV"}}, "failed": {"a barrier's change between two contacts on one III–V crystal": "an error in a change of 0.22 eV, against a bar of 0.40 and 0.17 for predicting no change", "a barrier's change between two nitrides or other such compounds on Si or Ge": "an error in a change of 0.36 eV, against a bar of 0.40 and 0.26 for predicting no change"}}, "notes": ["every interface is clean and at 0 K; the search lets the outer 3 to 4 Å of each crystal mix, which for a reactive metal can take up most or all of the contact, as that may be only 11 Å thick", "the search is short and can miss the lowest arrangement, and the barriers have no image lowering or band bending", "the k-mesh is shifted to leave out the zone's centre, so states at a band's very edge aren't sampled; a negative barrier means that the Fermi level lies in the band, and its size is rough", "VASP supplied the band edges' small steps from the k-mesh to the true extrema, and the spin–orbit shift"], "caution": "Some of these results are doubtful; see the notes after them.", "electron_barrier_eV": 0.46, "hole_barrier_eV": 1.83, "hse06_band_gap_eV": 2.29, "interface_energy_J_per_m2": -0.32, "values_are": "means over the cells", "cells_without_a_result": 0, "barrier_standard_error_eV": 0.09, "barrier_standard_error_is": "from these cells' scatter", "chemical_potentials_against_the_elements_eV": {"Zn": -0.85, "Se": -0.85, "Ti": 0.0}, "cells": [{"contact_face": "(10-11)", "contact_strains_percent": [1.0, -3.5], "area_angstrom2": 90.8, "formula": "Se63Ti70Zn53", "electron_barrier_eV": 0.29, "hole_barrier_eV": 2.01, "interface_energy_J_per_m2": -0.3, "rough_electron_barriers_at_the_semiconductors_upper_and_lower_faces_from_the_field_in_its_middle_eV": [0.34, 0.23], "k_mesh": [4, 2, 1], "largest_force_eV_per_angstrom": 0.116, "relaxation_settled": true, "thickest_mixed_layer_angstrom": 1.6, "contact_atoms": 70, "contact_atoms_over_3.6_angstrom_from_the_semiconductors": 37, "structure_from_the_learned_potential": {"lattice_angstrom": [[4.007, 5.667, 0.0], [-12.022, 5.667, 0.0], [-1.697, -3.095, 42.616]], "species": ["Ti", "Ti", "Ti", "Ti", "Ti", "Ti", "Ti", "Ti", "Ti", "Ti", "Ti", "Ti", "Ti", "Ti", "Ti", "Ti", "Ti", "Ti", "Ti", "Ti", "Ti", "Ti", "Se", "Ti", "Ti", "Se", "Se", "Se", "Ti", "Zn", "Se", "Se", "Se", "Zn", "Se", "Zn", "Zn", "Se", "Zn", "Zn", "Se", "Se", "Se", "Se", "Zn", "Zn", "Zn", "Zn", "Zn", "Zn", "Zn", "Se", "Se", "Se", "Se", "Se", "Se", "Se", "Se", "Zn", "Zn", "Zn", "Zn", "Se", "Se", "Se", "Se", "Zn", "Zn", "Zn", "Zn", "Se", "Se", "Se", "Se", "Zn", "Zn", "Zn", "Zn", "Se", "Se", "Se", "Se", "Zn", "Zn", "Zn", "Zn", "Se", "Se", "Se", "Se", "Zn", "Zn", "Zn", "Zn", "Se", "Se", "Se", "Se", "Zn", "Zn", "Zn", "Zn", "Se", "Se", "Se", "Se", "Zn", "Zn", "Zn", "Zn", "Se", "Se", "Se", "Se", "Zn", "Zn", "Zn", "Zn", "Zn", "Zn", "Se", "Zn", "Zn", "Se", "Se", "Se", "Zn", "Zn", "Se", "Se", "Se", "Se", "Se", "Zn", "Se", "Ti", "Se", "Ti", "Ti", "Ti", "Ti", "Ti", "Ti", "Se", "Se", "Zn", "Se", "Ti", "Ti", "Ti", "Ti", "Ti", "Ti", "Ti", "Ti", "Ti", "Ti", "Ti", "Ti", "Ti", "Ti", "Ti", "Ti", "Ti", "Ti", "Ti", "Ti", "Ti", "Ti", "Ti", "Ti", "Ti", "Ti", "Ti", "Ti", "Ti", "Ti", "Ti", "Ti", "Ti", "Ti", "Ti", "Ti", "Ti", "Ti"], "cartesian_positions_angstrom": [[-6.924, 10.978, -18.901], [-1.046, 8.136, -18.339], [-6.373, 7.885, -18.526], [0.36, 2.391, -18.37], [-3.722, 7.617, -18.526], [-5.499, 5.31, -18.047], [0.025, 5.26, -17.671], [-2.338, 1.574, -18.431], [2.59, 4.416, -18.337], [-2.768, 4.171, -17.914], [-9.055, 7.271, -18.194], [-8.594, 4.473, -17.471], [-2.233, 6.326, -16.482], [-7.335, 9.294, -16.443], [-0.863, 3.189, -16.013], [2.536, 5.99, -16.21], [-10.669, 6.186, -16.363], [-4.859, 7.552, -16.181], [-3.784, 2.313, -15.951], [-6.575, 3.422, -15.892], [-7.71, 6.548, -15.879], [1.901, 3.201, -15.964], [-4.376, 4.92, -15.666], [0.224, 5.383, -14.606], [-5.047, 10.112, -14.617], [-2.032, 1.798, -14.125], [-6.354, 7.964, -14.237], [-1.649, 7.177, -14.142], [-2.362, 4.479, -14.184], [-8.202, 10.488, -14.229], [-9.673, 6.979, -14.13], [-0.008, 4.292, -12.178], [-7.971, 4.264, -12.163], [-10.028, 8.444, -12.044], [-3.964, 4.343, -12.043], [-1.94, 8.556, -11.986], [-2.024, 2.896, -11.762], [-8.102, 9.946, -11.862], [-6.031, 8.655, -11.79], [-0.017, 5.641, -10.059], [-1.975, 7.102, -10.046], [-10.028, 7.068, -10.048], [-6.007, 7.047, -10.026], [-2.025, 1.396, -9.944], [-8.025, 5.645, -10.074], [-3.962, 5.686, -9.999], [-8.027, 11.376, -9.896], [-1.998, 8.502, -7.998], [-5.997, 8.481, -8.001], [-10.02, 8.484, -8.006], [-2.015, 2.863, -7.956], [0.003, 4.249, -8.053], [-8.015, 4.25, -8.061], [-4.012, 4.265, -8.022], [-8.011, 9.888, -7.992], [-6.011, 7.084, -6.011], [-2.004, 7.084, -6.011], [-10.018, 7.084, -6.011], [-2.004, 1.417, -6.011], [-8.014, 5.667, -6.011], [-4.007, 5.667, -6.011], [-8.014, 11.334, -6.011], [0.0, 5.667, -6.011], [-8.014, 4.25, -4.007], [-4.007, 4.25, -4.007], [-8.014, 9.918, -4.007], [0.0, 4.25, -4.007], [-6.011, 8.501, -4.007], [-2.004, 8.501, -4.007], [-10.018, 8.501, -4.007], [-2.004, 2.834, -4.007], [-6.011, 7.084, -2.004], [-2.004, 7.084, -2.004], [-10.018, 7.084, -2.004], [-2.004, 1.417, -2.004], [-8.014, 5.667, -2.004], [-4.007, 5.667, -2.004], [0.0, 0.0, -2.004], [0.0, 5.667, -2.004], [-8.014, 4.25, 0.0], [-4.007, 4.25, 0.0], [-8.014, 9.918, 0.0], [0.0, 4.25, 0.0], [-6.011, 8.501, 0.0], [-2.004, 8.501, 0.0], [-10.018, 8.501, 0.0], [-2.004, 2.834, 0.0], [-6.011, 7.084, 2.004], [-2.004, 7.084, 2.004], [-10.018, 7.084, 2.004], [-2.004, 1.417, 2.004], [-8.014, 5.667, 2.004], [-4.007, 5.667, 2.004], [-8.014, 11.334, 2.004], [0.0, 5.667, 2.004], [-8.014, 4.25, 4.007], [-4.007, 4.25, 4.007], [-8.014, 9.918, 4.007], [0.0, 4.25, 4.007], [-6.011, 8.501, 4.007], [-2.004, 8.501, 4.007], [2.004, 2.834, 4.007], [-2.004, 2.834, 4.007], [-6.011, 7.084, 6.011], [-2.004, 7.084, 6.011], [-10.018, 7.084, 6.011], [-2.004, 1.417, 6.011], [-8.014, 5.667, 6.011], [-4.007, 5.667, 6.011], [-8.014, 11.334, 6.011], [0.0, 5.667, 6.011], [-7.982, 9.877, 8.012], [-0.035, 4.253, 8.031], [-8.008, 4.255, 8.036], [-4.016, 4.242, 8.054], [-10.039, 8.583, 7.916], [-5.944, 8.461, 8.014], [-2.002, 8.449, 8.043], [-2.05, 2.79, 8.074], [-0.154, 0.332, 9.559], [-0.004, 6.015, 9.667], [-10.074, 7.139, 9.901], [-8.052, 5.72, 9.974], [-3.801, 5.645, 10.043], [-5.953, 6.975, 9.998], [-1.991, 7.21, 10.107], [-2.028, 1.552, 10.216], [-5.939, 8.504, 11.802], [1.734, 2.608, 12.01], [-8.239, 4.499, 12.135], [-3.735, 4.622, 12.419], [-8.113, 8.9, 12.83], [0.372, 4.466, 12.912], [0.607, 0.809, 13.269], [-6.019, 4.187, 13.288], [-1.497, 7.32, 13.414], [2.603, 5.207, 14.049], [-5.48, 7.178, 14.125], [-3.606, 3.221, 14.531], [-4.477, 9.476, 14.641], [-3.319, 6.047, 14.691], [-0.063, 2.618, 14.88], [-0.476, 5.782, 15.05], [-7.311, 8.408, 15.339], [1.724, 7.048, 15.586], [-8.644, 6.195, 15.541], [-11.158, 5.524, 15.61], [2.224, 3.457, 15.703], [-2.104, 8.378, 15.653], [-6.3, 5.39, 15.757], [-4.734, 7.498, 16.86], [-4.232, 4.635, 17.013], [-5.38, 10.114, 17.327], [0.911, 4.893, 17.266], [-10.092, 7.402, 17.427], [-3.848, 2.058, 17.531], [-1.626, 3.75, 16.878], [-2.146, 6.407, 17.444], [-0.697, 1.094, 17.568], [-8.159, 9.587, 17.783], [-7.383, 6.865, 17.828], [-6.68, 3.641, 18.049], [-0.461, 5.73, 19.63], [-4.813, 2.834, 20.111], [-5.556, 5.727, 19.433], [-6.094, 8.618, 19.689], [-11.018, 5.862, 19.592], [0.304, 2.989, 19.396], [-2.949, 4.632, 19.502], [-3.463, 7.438, 19.828], [-8.329, 5.026, 19.864], [-8.893, 7.806, 20.026], [2.296, 4.981, 19.792], [-2.243, 1.976, 19.872], [-1.797, 6.818, 22.169], [-6.709, 3.808, 21.696], [-7.004, 6.594, 21.853], [-7.795, 9.73, 21.749], [-0.487, 1.155, 21.934], [-1.273, 3.969, 21.748], [-4.298, 5.67, 21.873], [-5.148, 8.435, 22.434], [-9.71, 5.839, 22.082], [1.479, 3.239, 21.95], [0.832, 6.011, 22.134], [-3.637, 2.96, 22.754]]}, "structure_relaxed_in_r2scan": {"lattice_angstrom": [[4.007, 5.667, 0.0], [-12.022, 5.667, 0.0], [-1.604, -3.086, 42.541]], "species": ["Ti", "Ti", "Ti", "Ti", "Ti", "Ti", "Ti", "Ti", "Ti", "Ti", "Ti", "Ti", "Ti", "Ti", "Ti", "Ti", "Ti", "Ti", "Ti", "Ti", "Ti", "Ti", "Se", "Ti", "Ti", "Se", "Se", "Se", "Ti", "Zn", "Se", "Se", "Se", "Zn", "Se", "Zn", "Zn", "Se", "Zn", "Zn", "Se", "Se", "Se", "Se", "Zn", "Zn", "Zn", "Zn", "Zn", "Zn", "Zn", "Se", "Se", "Se", "Se", "Se", "Se", "Se", "Se", "Zn", "Zn", "Zn", "Zn", "Se", "Se", "Se", "Se", "Zn", "Zn", "Zn", "Zn", "Se", "Se", "Se", "Se", "Zn", "Zn", "Zn", "Zn", "Se", "Se", "Se", "Se", "Zn", "Zn", "Zn", "Zn", "Se", "Se", "Se", "Se", "Zn", "Zn", "Zn", "Zn", "Se", "Se", "Se", "Se", "Zn", "Zn", "Zn", "Zn", "Se", "Se", "Se", "Se", "Zn", "Zn", "Zn", "Zn", "Se", "Se", "Se", "Se", "Zn", "Zn", "Zn", "Zn", "Zn", "Zn", "Se", "Zn", "Zn", "Se", "Se", "Se", "Zn", "Zn", "Se", "Se", "Se", "Se", "Se", "Zn", "Se", "Ti", "Se", "Ti", "Ti", "Ti", "Ti", "Ti", "Ti", "Se", "Se", "Zn", "Se", "Ti", "Ti", "Ti", "Ti", "Ti", "Ti", "Ti", "Ti", "Ti", "Ti", "Ti", "Ti", "Ti", "Ti", "Ti", "Ti", "Ti", "Ti", "Ti", "Ti", "Ti", "Ti", "Ti", "Ti", "Ti", "Ti", "Ti", "Ti", "Ti", "Ti", "Ti", "Ti", "Ti", "Ti", "Ti", "Ti", "Ti", "Ti"], "cartesian_positions_angstrom": [[-7.026, 10.915, -18.814], [-1.102, 8.278, -18.32], [-6.373, 7.984, -18.554], [0.3, 2.221, -18.348], [-3.703, 7.561, -18.437], [-5.649, 5.358, -18.032], [-0.1, 5.143, -17.902], [-2.489, 1.611, -18.312], [2.428, 4.299, -18.3], [-2.872, 4.294, -17.869], [-9.041, 7.212, -18.164], [-8.541, 4.427, -17.472], [-2.036, 6.408, -16.516], [-7.46, 9.245, -16.373], [-0.83, 3.187, -16.071], [2.62, 5.961, -16.247], [-10.589, 6.055, -16.299], [-4.826, 7.537, -16.179], [-3.775, 2.343, -15.893], [-6.568, 3.46, -15.862], [-7.728, 6.523, -15.854], [1.901, 3.112, -15.91], [-4.323, 4.967, -15.642], [0.257, 5.374, -14.681], [-5.074, 10.046, -14.572], [-1.948, 1.79, -14.141], [-6.298, 7.854, -14.196], [-1.624, 7.196, -14.1], [-2.227, 4.509, -14.194], [-8.207, 10.526, -14.192], [-9.668, 6.919, -14.053], [0.02, 4.321, -12.216], [-7.956, 4.258, -12.117], [-10.036, 8.444, -12.079], [-3.942, 4.359, -12.053], [-1.908, 8.568, -12.005], [-2.01, 2.886, -11.817], [-8.078, 9.924, -11.849], [-6.003, 8.624, -11.811], [-0.015, 5.637, -10.112], [-1.966, 7.112, -10.031], [-10.028, 7.082, -10.029], [-6.001, 7.043, -10.0], [-2.02, 1.409, -9.951], [-8.032, 5.647, -10.086], [-3.948, 5.683, -10.027], [-8.023, 11.38, -9.916], [-1.993, 8.51, -8.012], [-5.993, 8.492, -8.013], [-10.022, 8.497, -8.018], [-2.008, 2.871, -7.975], [0.007, 4.265, -8.05], [-8.009, 4.258, -8.04], [-4.004, 4.273, -8.013], [-8.008, 9.899, -7.982], [-6.011, 7.084, -6.011], [-2.004, 7.084, -6.011], [-10.018, 7.084, -6.011], [-2.004, 1.417, -6.011], [-8.014, 5.667, -6.011], [-4.007, 5.667, -6.011], [-8.014, 11.334, -6.011], [0.0, 5.667, -6.011], [-8.014, 4.25, -4.007], [-4.007, 4.25, -4.007], [-8.014, 9.918, -4.007], [0.0, 4.25, -4.007], [-6.011, 8.501, -4.007], [-2.004, 8.501, -4.007], [-10.018, 8.501, -4.007], [-2.004, 2.834, -4.007], [-6.011, 7.084, -2.004], [-2.004, 7.084, -2.004], [-10.018, 7.084, -2.004], [-2.004, 1.417, -2.004], [-8.014, 5.667, -2.004], [-4.007, 5.667, -2.004], [0.0, 0.0, -2.004], [0.0, 5.667, -2.004], [-8.014, 4.25, 0.0], [-4.007, 4.25, 0.0], [-8.014, 9.918, 0.0], [0.0, 4.25, 0.0], [-6.011, 8.501, 0.0], [-2.004, 8.501, 0.0], [-10.018, 8.501, 0.0], [-2.004, 2.834, 0.0], [-6.011, 7.084, 2.004], [-2.004, 7.084, 2.004], [-10.018, 7.084, 2.004], [-2.004, 1.417, 2.004], [-8.014, 5.667, 2.004], [-4.007, 5.667, 2.004], [-8.014, 11.334, 2.004], [0.0, 5.667, 2.004], [-8.014, 4.25, 4.007], [-4.007, 4.25, 4.007], [-8.014, 9.918, 4.007], [0.0, 4.25, 4.007], [-6.011, 8.501, 4.007], [-2.004, 8.501, 4.007], [2.004, 2.834, 4.007], [-2.004, 2.834, 4.007], [-6.011, 7.084, 6.011], [-2.004, 7.084, 6.011], [-10.018, 7.084, 6.011], [-2.004, 1.417, 6.011], [-8.014, 5.667, 6.011], [-4.007, 5.667, 6.011], [-8.014, 11.334, 6.011], [0.0, 5.667, 6.011], [-7.985, 9.879, 8.0], [-0.034, 4.253, 8.017], [-8.01, 4.265, 8.022], [-4.017, 4.258, 8.046], [-10.041, 8.571, 7.951], [-5.941, 8.463, 8.032], [-2.003, 8.462, 8.051], [-2.059, 2.799, 8.091], [-0.135, 0.336, 9.566], [-0.013, 6.025, 9.667], [-10.069, 7.148, 9.932], [-8.053, 5.714, 9.995], [-3.826, 5.643, 10.096], [-5.962, 6.992, 9.991], [-2.004, 7.212, 10.087], [-2.025, 1.549, 10.204], [-5.948, 8.486, 11.859], [1.724, 2.579, 12.105], [-8.211, 4.475, 12.113], [-3.738, 4.592, 12.379], [-8.121, 8.862, 12.853], [0.394, 4.5, 12.892], [0.632, 0.746, 13.287], [-6.013, 4.123, 13.258], [-1.476, 7.243, 13.395], [2.587, 5.248, 14.074], [-5.43, 7.133, 14.104], [-3.688, 3.232, 14.551], [-4.55, 9.462, 14.622], [-3.269, 5.961, 14.766], [-0.014, 2.619, 14.873], [-0.385, 5.775, 15.063], [-7.271, 8.369, 15.335], [1.768, 7.156, 15.572], [-8.656, 6.175, 15.565], [-11.192, 5.484, 15.666], [2.232, 3.476, 15.709], [-2.119, 8.34, 15.628], [-6.294, 5.336, 15.724], [-4.743, 7.442, 16.839], [-4.25, 4.598, 17.04], [-5.375, 10.089, 17.336], [0.92, 4.838, 17.352], [-10.142, 7.431, 17.444], [-3.85, 1.986, 17.492], [-1.591, 3.766, 16.924], [-2.172, 6.423, 17.441], [-0.719, 1.048, 17.597], [-8.164, 9.531, 17.788], [-7.361, 6.888, 17.782], [-6.679, 3.648, 18.035], [-0.459, 5.689, 19.652], [-4.846, 2.792, 20.01], [-5.58, 5.718, 19.418], [-6.139, 8.603, 19.66], [-10.996, 5.806, 19.58], [0.288, 2.943, 19.468], [-2.972, 4.687, 19.55], [-3.522, 7.48, 19.767], [-8.305, 5.011, 19.866], [-8.896, 7.795, 19.981], [2.314, 4.941, 19.823], [-2.285, 1.961, 19.852], [-1.813, 6.836, 22.138], [-6.582, 3.846, 21.624], [-6.984, 6.699, 21.844], [-7.793, 9.689, 21.766], [-0.51, 1.121, 21.87], [-1.244, 3.969, 21.743], [-4.36, 5.767, 21.857], [-5.085, 8.56, 22.319], [-9.721, 5.905, 22.042], [1.491, 3.194, 22.002], [0.843, 6.004, 22.146], [-3.665, 3.024, 22.618]]}}, {"contact_face": "(10-11)", "contact_strains_percent": [3.9, -6.1], "area_angstrom2": 90.8, "formula": "Se63Ti70Zn53", "electron_barrier_eV": 0.43, "hole_barrier_eV": 1.86, "interface_energy_J_per_m2": -0.41, "k_mesh": [6, 2, 1], "largest_force_eV_per_angstrom": 0.09, "relaxation_settled": true, "thickest_mixed_layer_angstrom": 2.6, "contact_atoms": 70, "contact_atoms_over_3.6_angstrom_from_the_semiconductors": 33, "structure_from_the_learned_potential": {"lattice_angstrom": [[0.0, 5.667, 0.0], [-16.029, 0.0, 0.0], [-8.111, 1.204, 42.225]], "species": ["Ti", "Ti", "Ti", "Ti", "Ti", "Ti", "Ti", "Ti", "Ti", "Ti", "Ti", "Ti", "Se", "Ti", "Ti", "Ti", "Ti", "Ti", "Ti", "Ti", "Ti", "Ti", "Ti", "Ti", "Se", "Se", "Se", "Se", "Zn", "Ti", "Zn", "Se", "Se", "Zn", "Se", "Se", "Se", "Zn", "Zn", "Se", "Se", "Se", "Se", "Zn", "Zn", "Zn", "Zn", "Zn", "Zn", "Zn", "Zn", "Se", "Se", "Se", "Se", "Se", "Se", "Se", "Se", "Zn", "Zn", "Zn", "Zn", "Se", "Se", "Se", "Se", "Zn", "Zn", "Zn", "Zn", "Se", "Se", "Se", "Se", "Zn", "Zn", "Zn", "Zn", "Se", "Se", "Se", "Se", "Zn", "Zn", "Zn", "Zn", "Se", "Se", "Se", "Se", "Zn", "Zn", "Zn", "Zn", "Se", "Se", "Se", "Se", "Zn", "Zn", "Zn", "Zn", "Se", "Se", "Se", "Se", "Zn", "Zn", "Zn", "Zn", "Se", "Se", "Se", "Se", "Zn", "Zn", "Zn", "Zn", "Zn", "Zn", "Zn", "Se", "Se", "Zn", "Se", "Se", "Se", "Se", "Zn", "Se", "Zn", "Zn", "Zn", "Se", "Ti", "Ti", "Se", "Ti", "Ti", "Ti", "Ti", "Ti", "Ti", "Ti", "Ti", "Se", "Se", "Se", "Se", "Ti", "Ti", "Ti", "Ti", "Ti", "Ti", "Ti", "Ti", "Ti", "Ti", "Ti", "Ti", "Ti", "Ti", "Ti", "Ti", "Ti", "Ti", "Ti", "Ti", "Ti", "Ti", "Ti", "Ti", "Ti", "Ti", "Ti", "Ti", "Ti", "Ti", "Ti", "Ti", "Ti", "Ti", "Ti", "Ti"], "cartesian_positions_angstrom": [[-0.891, 4.488, -18.917], [-5.948, 5.717, -18.524], [-6.318, 2.858, -18.496], [-11.503, 1.783, -18.615], [-0.95, 1.713, -18.799], [-11.36, 4.753, -18.325], [-14.25, 4.831, -18.753], [-8.774, 0.381, -18.423], [-14.338, 1.95, -18.497], [-9.031, 3.156, -18.402], [-3.535, 3.27, -18.416], [-3.295, 0.507, -18.091], [-2.005, 4.549, -16.558], [-13.067, 0.5, -16.546], [-12.933, 3.314, -16.599], [-7.43, 4.579, -16.42], [-15.94, 0.374, -16.557], [-15.83, 3.166, -16.467], [-5.053, 1.788, -16.26], [-10.296, 0.58, -16.134], [-2.446, 2.109, -15.93], [-7.771, 1.83, -16.095], [-10.159, 3.458, -15.928], [-4.492, 4.605, -16.012], [-14.428, 4.67, -14.994], [-12.205, 1.918, -14.649], [-6.18, 0.276, -14.498], [-0.485, 1.681, -14.421], [-11.562, 4.936, -14.185], [-8.605, 5.076, -14.038], [-6.417, 3.257, -14.182], [-3.885, 3.029, -13.945], [-9.224, 1.793, -13.958], [-1.747, 2.641, -12.383], [-0.117, 4.399, -12.082], [-7.807, 4.132, -11.874], [-12.013, 4.224, -11.893], [-9.922, 2.94, -11.727], [-14.194, 3.172, -11.585], [-5.972, 1.555, -10.206], [-2.062, 1.471, -10.191], [-14.088, 1.372, -10.012], [-9.954, 1.35, -9.951], [-0.135, 5.624, -10.012], [-12.012, 5.726, -9.945], [-7.816, 5.726, -9.928], [-4.096, 0.315, -9.583], [-6.043, 2.756, -8.078], [-1.976, 2.82, -8.055], [-14.036, 2.818, -8.0], [-10.006, 2.846, -7.986], [-7.995, 4.242, -8.005], [-12.032, 4.238, -8.01], [-0.008, 4.251, -8.011], [-4.008, 4.207, -8.008], [-14.025, 1.417, -6.011], [-10.018, 1.417, -6.011], [-6.011, 1.417, -6.011], [-2.004, 1.417, -6.011], [-12.022, 0.0, -6.011], [-8.014, 0.0, -6.011], [-4.007, 0.0, -6.011], [0.0, 0.0, -6.011], [-12.022, 4.25, -4.007], [-8.014, 4.25, -4.007], [-4.007, 4.25, -4.007], [0.0, 4.25, -4.007], [-10.018, 2.834, -4.007], [-6.011, 2.834, -4.007], [-2.004, 2.834, -4.007], [-14.025, 2.834, -4.007], [-10.018, 1.417, -2.004], [-6.011, 1.417, -2.004], [-2.004, 1.417, -2.004], [-14.025, 1.417, -2.004], [-8.014, 0.0, -2.004], [-4.007, 0.0, -2.004], [0.0, 0.0, -2.004], [-12.022, 0.0, -2.004], [-8.014, 4.25, 0.0], [-4.007, 4.25, 0.0], [0.0, 4.25, 0.0], [-12.022, 4.25, 0.0], [-6.011, 2.834, 0.0], [-2.004, 2.834, 0.0], [-14.025, 2.834, 0.0], [-10.018, 2.834, 0.0], [-6.011, 1.417, 2.004], [-2.004, 1.417, 2.004], [-14.025, 1.417, 2.004], [-10.018, 1.417, 2.004], [-4.007, 0.0, 2.004], [0.0, 0.0, 2.004], [-12.022, 0.0, 2.004], [-8.014, 0.0, 2.004], [-4.007, 4.25, 4.007], [0.0, 4.25, 4.007], [-12.022, 4.25, 4.007], [-8.014, 4.25, 4.007], [-2.004, 2.834, 4.007], [-14.025, 2.834, 4.007], [-10.018, 2.834, 4.007], [-6.011, 2.834, 4.007], [-2.004, 1.417, 6.011], [-14.025, 1.417, 6.011], [-10.018, 1.417, 6.011], [-6.011, 1.417, 6.011], [0.0, 0.0, 6.011], [-12.022, 0.0, 6.011], [-8.014, 0.0, 6.011], [-4.007, 0.0, 6.011], [-0.074, 4.182, 7.964], [-7.978, 4.256, 8.055], [-11.996, 4.264, 8.064], [-4.016, 4.26, 8.072], [-9.974, 2.872, 7.954], [-14.033, 2.914, 7.914], [-5.993, 2.809, 8.015], [-2.081, 2.791, 7.992], [-0.025, 5.666, 9.812], [-12.038, 5.848, 9.9], [-7.916, 5.705, 9.982], [-14.108, 1.422, 9.823], [-5.938, 1.438, 10.082], [-4.032, 5.583, 10.114], [-9.959, 1.514, 10.048], [-1.973, 1.472, 10.165], [-15.592, 4.638, 12.143], [-3.816, 3.958, 12.163], [-15.052, 1.806, 12.055], [-11.677, 5.452, 12.342], [-7.125, 1.809, 12.267], [-10.057, 2.739, 12.284], [-2.336, 0.377, 12.453], [-7.18, 4.385, 12.47], [-9.287, 0.048, 12.638], [-1.443, 3.028, 12.575], [-12.73, 2.751, 12.742], [-5.688, 3.306, 14.314], [-0.402, 6.227, 14.103], [-8.515, 2.825, 14.321], [-11.551, 1.233, 14.416], [-14.608, 3.316, 14.328], [-6.662, 0.272, 14.473], [-11.291, 4.008, 14.51], [-3.022, 4.561, 14.578], [-4.279, 1.155, 14.756], [-9.148, 0.305, 15.116], [-14.12, 6.498, 15.103], [-1.129, 2.895, 15.071], [-4.841, 5.131, 16.742], [-10.273, 2.256, 16.596], [-15.606, 1.935, 16.917], [-15.778, 4.786, 16.46], [-4.86, 2.403, 16.946], [-10.373, 4.979, 17.085], [-2.205, 0.88, 16.526], [-12.932, 2.81, 16.813], [-7.523, 4.2, 16.689], [-7.564, 1.408, 16.939], [-12.972, 5.53, 17.085], [-2.33, 3.842, 17.215], [-0.863, 5.533, 18.932], [-0.954, 2.482, 19.189], [-6.495, 2.937, 19.029], [-11.522, 1.259, 18.968], [-6.125, 5.852, 19.159], [-11.812, 4.097, 19.173], [-3.458, 6.66, 18.948], [-3.969, 3.871, 19.252], [-9.145, 2.917, 19.012], [-14.298, 1.245, 19.302], [-8.876, 5.653, 19.168], [-14.51, 3.943, 19.011], [-2.247, 1.21, 21.439], [-2.06, 4.045, 21.185], [-7.413, 4.32, 21.253], [-12.91, 2.816, 21.573], [-7.786, 1.497, 21.192], [-12.993, 5.486, 21.423], [-5.05, 2.067, 21.313], [-4.646, 4.927, 21.612], [-10.326, 4.204, 21.309], [-15.622, 2.686, 21.539], [-10.581, 1.351, 21.486], [-15.723, 5.568, 21.581]]}, "structure_relaxed_in_r2scan": {"lattice_angstrom": [[0.0, 5.667, 0.0], [-16.029, 0.0, 0.0], [-8.211, 0.991, 42.198]], "species": ["Ti", "Ti", "Ti", "Ti", "Ti", "Ti", "Ti", "Ti", "Ti", "Ti", "Ti", "Ti", "Se", "Ti", "Ti", "Ti", "Ti", "Ti", "Ti", "Ti", "Ti", "Ti", "Ti", "Ti", "Se", "Se", "Se", "Se", "Zn", "Ti", "Zn", "Se", "Se", "Zn", "Se", "Se", "Se", "Zn", "Zn", "Se", "Se", "Se", "Se", "Zn", "Zn", "Zn", "Zn", "Zn", "Zn", "Zn", "Zn", "Se", "Se", "Se", "Se", "Se", "Se", "Se", "Se", "Zn", "Zn", "Zn", "Zn", "Se", "Se", "Se", "Se", "Zn", "Zn", "Zn", "Zn", "Se", "Se", "Se", "Se", "Zn", "Zn", "Zn", "Zn", "Se", "Se", "Se", "Se", "Zn", "Zn", "Zn", "Zn", "Se", "Se", "Se", "Se", "Zn", "Zn", "Zn", "Zn", "Se", "Se", "Se", "Se", "Zn", "Zn", "Zn", "Zn", "Se", "Se", "Se", "Se", "Zn", "Zn", "Zn", "Zn", "Se", "Se", "Se", "Se", "Zn", "Zn", "Zn", "Zn", "Zn", "Zn", "Zn", "Se", "Se", "Zn", "Se", "Se", "Se", "Se", "Zn", "Se", "Zn", "Zn", "Zn", "Se", "Ti", "Ti", "Se", "Ti", "Ti", "Ti", "Ti", "Ti", "Ti", "Ti", "Ti", "Se", "Se", "Se", "Se", "Ti", "Ti", "Ti", "Ti", "Ti", "Ti", "Ti", "Ti", "Ti", "Ti", "Ti", "Ti", "Ti", "Ti", "Ti", "Ti", "Ti", "Ti", "Ti", "Ti", "Ti", "Ti", "Ti", "Ti", "Ti", "Ti", "Ti", "Ti", "Ti", "Ti", "Ti", "Ti", "Ti", "Ti", "Ti", "Ti"], "cartesian_positions_angstrom": [[-0.895, 4.563, -18.927], [-5.974, 5.871, -18.539], [-6.166, 3.007, -18.453], [-11.422, 1.694, -18.493], [-0.978, 1.769, -18.86], [-11.337, 4.693, -18.364], [-14.21, 4.712, -18.729], [-8.692, 0.26, -18.357], [-14.296, 1.846, -18.652], [-8.95, 3.077, -18.457], [-3.417, 3.264, -18.422], [-3.342, 0.521, -18.097], [-2.007, 4.62, -16.499], [-13.062, 0.418, -16.572], [-12.941, 3.242, -16.609], [-7.423, 4.472, -16.4], [-15.921, 0.414, -16.574], [-15.824, 3.19, -16.567], [-4.998, 1.821, -16.205], [-10.318, 0.516, -16.045], [-2.357, 2.051, -15.966], [-7.751, 1.745, -16.118], [-10.177, 3.393, -15.963], [-4.487, 4.592, -15.985], [-14.43, 4.63, -14.944], [-12.211, 1.863, -14.606], [-6.19, 0.239, -14.48], [-0.395, 1.732, -14.408], [-11.72, 4.789, -14.264], [-8.64, 5.07, -14.044], [-6.438, 3.172, -14.13], [-3.858, 2.992, -13.918], [-9.213, 1.796, -13.948], [-1.75, 2.668, -12.475], [-0.128, 4.41, -12.051], [-7.808, 4.11, -11.855], [-12.011, 4.214, -11.895], [-9.918, 2.929, -11.737], [-14.196, 3.171, -11.618], [-5.982, 1.542, -10.18], [-2.057, 1.495, -10.182], [-14.099, 1.379, -10.007], [-9.967, 1.347, -9.934], [-0.148, 5.634, -10.004], [-12.027, 5.732, -9.978], [-7.842, 5.712, -9.97], [-4.078, 0.334, -9.575], [-6.057, 2.761, -8.089], [-1.978, 2.823, -8.071], [-14.032, 2.822, -8.014], [-10.011, 2.853, -7.998], [-8.002, 4.249, -7.997], [-12.035, 4.248, -8.009], [-0.007, 4.252, -7.994], [-4.013, 4.211, -8.0], [-14.025, 1.417, -6.011], [-10.018, 1.417, -6.011], [-6.011, 1.417, -6.011], [-2.004, 1.417, -6.011], [-12.022, 0.0, -6.011], [-8.014, 0.0, -6.011], [-4.007, 0.0, -6.011], [0.0, 0.0, -6.011], [-12.022, 4.25, -4.007], [-8.014, 4.25, -4.007], [-4.007, 4.25, -4.007], [0.0, 4.25, -4.007], [-10.018, 2.834, -4.007], [-6.011, 2.834, -4.007], [-2.004, 2.834, -4.007], [-14.025, 2.834, -4.007], [-10.018, 1.417, -2.004], [-6.011, 1.417, -2.004], [-2.004, 1.417, -2.004], [-14.025, 1.417, -2.004], [-8.014, 0.0, -2.004], [-4.007, 0.0, -2.004], [0.0, 0.0, -2.004], [-12.022, 0.0, -2.004], [-8.014, 4.25, 0.0], [-4.007, 4.25, 0.0], [0.0, 4.25, 0.0], [-12.022, 4.25, 0.0], [-6.011, 2.834, 0.0], [-2.004, 2.834, 0.0], [-14.025, 2.834, 0.0], [-10.018, 2.834, 0.0], [-6.011, 1.417, 2.004], [-2.004, 1.417, 2.004], [-14.025, 1.417, 2.004], [-10.018, 1.417, 2.004], [-4.007, 0.0, 2.004], [0.0, 0.0, 2.004], [-12.022, 0.0, 2.004], [-8.014, 0.0, 2.004], [-4.007, 4.25, 4.007], [0.0, 4.25, 4.007], [-12.022, 4.25, 4.007], [-8.014, 4.25, 4.007], [-2.004, 2.834, 4.007], [-14.025, 2.834, 4.007], [-10.018, 2.834, 4.007], [-6.011, 2.834, 4.007], [-2.004, 1.417, 6.011], [-14.025, 1.417, 6.011], [-10.018, 1.417, 6.011], [-6.011, 1.417, 6.011], [0.0, 0.0, 6.011], [-12.022, 0.0, 6.011], [-8.014, 0.0, 6.011], [-4.007, 0.0, 6.011], [-0.076, 4.162, 7.926], [-7.968, 4.337, 8.092], [-12.013, 4.298, 8.037], [-4.008, 4.253, 8.028], [-9.952, 2.946, 7.944], [-14.018, 2.916, 7.94], [-6.025, 2.821, 8.054], [-2.096, 2.774, 8.017], [-0.048, 5.655, 9.77], [-12.05, 5.89, 9.897], [-7.922, 5.782, 10.164], [-14.144, 1.419, 9.825], [-5.853, 1.451, 10.082], [-3.992, 5.572, 10.083], [-10.039, 1.6, 9.971], [-1.955, 1.465, 10.141], [-15.507, 4.647, 12.096], [-3.731, 3.959, 12.109], [-15.115, 1.783, 12.068], [-11.604, 5.312, 12.304], [-7.133, 1.547, 12.317], [-10.058, 2.534, 12.286], [-2.341, 0.394, 12.473], [-7.111, 4.111, 12.525], [-9.199, -0.164, 12.582], [-1.367, 3.066, 12.638], [-12.775, 2.612, 12.769], [-5.778, 3.061, 14.443], [-0.41, 6.141, 14.106], [-8.572, 2.707, 14.404], [-11.51, 1.071, 14.412], [-14.607, 3.354, 14.352], [-6.6, 0.02, 14.53], [-11.305, 3.81, 14.463], [-2.937, 4.478, 14.584], [-4.226, 1.035, 14.755], [-9.103, 0.066, 15.107], [-14.128, 6.446, 15.118], [-1.117, 2.782, 15.149], [-4.775, 5.069, 16.763], [-10.308, 1.982, 16.572], [-15.57, 1.844, 16.99], [-15.826, 4.719, 16.482], [-4.775, 2.314, 16.946], [-10.349, 4.64, 17.085], [-2.152, 0.741, 16.591], [-12.875, 2.774, 16.791], [-7.401, 4.037, 16.749], [-7.538, 1.306, 16.896], [-12.963, 5.483, 17.102], [-2.334, 3.721, 17.268], [-0.852, 5.492, 18.977], [-0.918, 2.412, 19.194], [-6.433, 2.691, 19.097], [-11.502, 1.304, 18.92], [-6.23, 5.694, 19.144], [-11.888, 4.113, 19.196], [-3.472, 6.657, 18.954], [-4.064, 3.888, 19.237], [-9.058, 2.862, 19.083], [-14.268, 1.168, 19.378], [-8.933, 5.596, 19.163], [-14.556, 3.902, 19.109], [-2.208, 1.148, 21.482], [-2.084, 3.977, 21.128], [-7.429, 4.177, 21.183], [-13.011, 2.778, 21.476], [-7.813, 1.36, 21.239], [-13.027, 5.41, 21.469], [-5.056, 1.558, 21.412], [-4.745, 4.365, 21.758], [-10.301, 4.167, 21.266], [-15.73, 2.576, 21.643], [-10.667, 1.309, 21.451], [-15.735, 5.434, 21.585]]}}, {"contact_face": "(10-11)", "contact_strains_percent": [3.9, -6.1], "area_angstrom2": 90.8, "formula": "Se61Ti70Zn51", "electron_barrier_eV": 0.71, "hole_barrier_eV": 1.58, "interface_energy_J_per_m2": -0.42, "rough_electron_barriers_at_the_semiconductors_upper_and_lower_faces_from_the_field_in_its_middle_eV": [0.65, 0.78], "k_mesh": [6, 2, 1], "largest_force_eV_per_angstrom": 0.108, "relaxation_settled": true, "thickest_mixed_layer_angstrom": 3.4, "contact_atoms": 70, "contact_atoms_over_3.6_angstrom_from_the_semiconductors": 35, "structure_from_the_learned_potential": {"lattice_angstrom": [[0.0, 5.667, 0.0], [-16.029, 0.0, 0.0], [-5.871, 1.072, 41.921]], "species": ["Ti", "Ti", "Ti", "Ti", "Ti", "Ti", "Ti", "Ti", "Ti", "Ti", "Ti", "Ti", "Se", "Ti", "Ti", "Ti", "Ti", "Ti", "Ti", "Ti", "Ti", "Ti", "Ti", "Ti", "Se", "Se", "Se", "Se", "Se", "Zn", "Se", "Ti", "Zn", "Se", "Zn", "Se", "Se", "Se", "Se", "Zn", "Zn", "Zn", "Zn", "Zn", "Zn", "Zn", "Zn", "Se", "Se", "Se", "Se", "Se", "Se", "Se", "Se", "Zn", "Zn", "Zn", "Zn", "Se", "Se", "Se", "Se", "Zn", "Zn", "Zn", "Zn", "Se", "Se", "Se", "Se", "Zn", "Zn", "Zn", "Zn", "Se", "Se", "Se", "Se", "Zn", "Zn", "Zn", "Zn", "Se", "Se", "Se", "Se", "Zn", "Zn", "Zn", "Zn", "Se", "Se", "Se", "Se", "Zn", "Zn", "Zn", "Zn", "Se", "Se", "Se", "Se", "Zn", "Zn", "Zn", "Zn", "Se", "Se", "Zn", "Se", "Se", "Zn", "Zn", "Zn", "Zn", "Zn", "Se", "Se", "Zn", "Se", "Se", "Zn", "Zn", "Ti", "Se", "Zn", "Se", "Zn", "Ti", "Se", "Se", "Ti", "Se", "Se", "Ti", "Ti", "Ti", "Ti", "Ti", "Ti", "Se", "Zn", "Ti", "Se", "Se", "Ti", "Ti", "Ti", "Ti", "Ti", "Ti", "Ti", "Ti", "Ti", "Ti", "Ti", "Ti", "Ti", "Ti", "Ti", "Ti", "Ti", "Ti", "Ti", "Ti", "Ti", "Ti", "Ti", "Ti", "Ti", "Ti", "Ti", "Ti", "Ti", "Ti", "Ti", "Ti", "Ti", "Ti", "Ti", "Ti"], "cartesian_positions_angstrom": [[-14.466, 1.225, -18.177], [-6.304, 3.695, -18.076], [-1.075, 0.49, -17.874], [-8.992, 2.793, -18.025], [-11.792, 2.048, -17.998], [-5.942, 0.978, -18.126], [-0.47, 3.344, -18.084], [-8.447, 0.026, -17.888], [-13.812, 4.207, -17.954], [-3.59, 4.889, -17.73], [-11.136, 4.978, -17.83], [-3.235, 2.157, -17.715], [-4.821, 0.826, -15.849], [-10.066, 1.168, -15.814], [-14.935, 2.579, -15.861], [-15.566, 5.442, -15.748], [-6.927, 4.918, -15.708], [-12.849, 0.449, -15.743], [-9.503, 4.068, -15.737], [-7.272, 2.086, -15.7], [-12.302, 3.334, -15.663], [-1.659, 3.506, -15.735], [-2.357, 0.557, -15.323], [-4.345, 3.425, -15.35], [-8.419, 0.376, -14.011], [-0.469, 1.622, -14.002], [-14.13, 4.355, -13.967], [-6.222, 3.287, -13.698], [-11.603, 1.759, -13.753], [-11.141, 4.949, -13.731], [-2.773, 4.408, -13.645], [-14.039, 1.912, -13.331], [-7.586, 4.487, -12.13], [-11.687, 4.206, -11.554], [-9.471, 3.562, -10.968], [-14.086, 1.535, -10.358], [-6.011, 1.411, -10.204], [-2.019, 1.522, -10.195], [-9.874, 1.432, -9.894], [-12.05, 0.251, -9.95], [-7.917, 5.603, -9.888], [-0.034, 0.367, -9.633], [-3.984, 0.328, -9.592], [-6.03, 2.702, -8.111], [-2.008, 2.787, -8.092], [-13.993, 2.833, -8.105], [-10.037, 2.876, -7.93], [0.008, 4.239, -8.042], [-4.029, 4.192, -8.014], [-12.038, 4.311, -8.02], [-7.978, 4.188, -7.927], [-14.025, 1.417, -6.011], [-10.018, 1.417, -6.011], [-6.011, 1.417, -6.011], [-2.004, 1.417, -6.011], [-12.022, 0.0, -6.011], [-8.014, 0.0, -6.011], [-4.007, 0.0, -6.011], [0.0, 0.0, -6.011], [-12.022, 4.25, -4.007], [-8.014, 4.25, -4.007], [-4.007, 4.25, -4.007], [0.0, 4.25, -4.007], [-10.018, 2.834, -4.007], [-6.011, 2.834, -4.007], [-2.004, 2.834, -4.007], [-14.025, 2.834, -4.007], [-10.018, 1.417, -2.004], [-6.011, 1.417, -2.004], [-2.004, 1.417, -2.004], [-14.025, 1.417, -2.004], [-8.014, 0.0, -2.004], [-4.007, 0.0, -2.004], [0.0, 0.0, -2.004], [-12.022, 0.0, -2.004], [-8.014, 4.25, 0.0], [-4.007, 4.25, 0.0], [0.0, 4.25, 0.0], [-12.022, 4.25, 0.0], [-6.011, 2.834, 0.0], [-2.004, 2.834, 0.0], [-14.025, 2.834, 0.0], [-10.018, 2.834, 0.0], [-6.011, 1.417, 2.004], [-2.004, 1.417, 2.004], [-14.025, 1.417, 2.004], [-10.018, 1.417, 2.004], [-4.007, 0.0, 2.004], [0.0, 0.0, 2.004], [-12.022, 0.0, 2.004], [-8.014, 0.0, 2.004], [-4.007, 4.25, 4.007], [0.0, 4.25, 4.007], [-12.022, 4.25, 4.007], [-8.014, 4.25, 4.007], [-2.004, 2.834, 4.007], [-14.025, 2.834, 4.007], [-10.018, 2.834, 4.007], [-6.011, 2.834, 4.007], [-2.004, 1.417, 6.011], [-14.025, 1.417, 6.011], [-10.018, 1.417, 6.011], [-6.011, 1.417, 6.011], [0.0, 0.0, 6.011], [-12.022, 0.0, 6.011], [-8.014, 0.0, 6.011], [-4.007, 0.0, 6.011], [-12.023, 4.137, 7.98], [-8.025, 4.239, 8.011], [-1.982, 2.975, 7.857], [-4.034, 4.326, 8.046], [-15.977, 4.279, 8.054], [-6.014, 2.878, 7.929], [-9.972, 2.765, 8.073], [-14.07, 2.742, 8.134], [-12.014, 0.207, 9.573], [-3.982, 0.264, 9.899], [-1.939, 1.545, 9.809], [-6.061, 1.566, 9.999], [-7.795, 5.45, 10.195], [-9.878, 1.192, 10.132], [-13.896, 1.469, 10.294], [-0.621, 4.944, 10.375], [-7.177, 3.339, 11.274], [-2.529, 2.74, 11.954], [-3.599, 4.955, 12.147], [-11.182, 0.919, 12.25], [-11.405, 3.744, 12.452], [-6.67, 5.285, 12.69], [-13.585, 2.362, 12.803], [-0.323, 2.113, 12.878], [-14.45, 4.915, 12.916], [-1.056, 4.729, 13.031], [-8.23, 2.508, 13.351], [-4.065, 2.095, 13.894], [-12.272, 5.099, 14.469], [-10.592, 2.468, 14.546], [-4.73, 4.383, 14.798], [-15.501, 0.84, 14.882], [-6.363, 1.464, 14.758], [-1.741, 2.858, 14.945], [-9.771, 5.722, 14.995], [-14.94, 3.878, 15.138], [-7.583, 4.239, 15.117], [-2.024, 5.466, 15.317], [-13.076, 1.683, 15.296], [-3.886, 1.389, 16.403], [-12.17, 3.48, 16.907], [-9.618, 4.038, 16.93], [-6.173, 5.661, 17.058], [-1.258, 1.536, 17.196], [-8.549, 1.375, 16.932], [-14.681, 2.43, 17.269], [-13.975, 5.479, 17.165], [-11.299, 0.81, 17.091], [-6.046, 2.869, 17.041], [-3.276, 4.12, 17.255], [-0.508, 4.525, 17.25], [-5.0, 4.765, 19.366], [-2.187, 5.687, 19.353], [-7.63, 3.984, 18.926], [-10.077, 2.564, 19.278], [-12.89, 1.682, 19.33], [-15.605, 0.839, 19.377], [-4.275, 1.967, 19.246], [-1.612, 2.994, 19.484], [-7.102, 1.184, 19.517], [-9.641, 5.56, 19.213], [-12.236, 4.646, 19.428], [-14.919, 3.806, 19.546], [-5.946, 3.085, 21.44], [-3.322, 3.977, 21.518], [-8.597, 1.934, 21.784], [-11.149, 0.777, 21.5], [-13.874, 5.708, 21.553], [-0.594, 4.814, 21.63], [-5.402, 0.374, 21.709], [-2.649, 1.265, 21.713], [-8.111, 4.875, 21.624], [-10.629, 3.684, 21.803], [-13.23, 2.998, 21.678], [-15.969, 2.079, 21.808]]}, "structure_relaxed_in_r2scan": {"lattice_angstrom": [[0.0, 5.667, 0.0], [-16.029, 0.0, 0.0], [-5.877, 0.953, 41.875]], "species": ["Ti", "Ti", "Ti", "Ti", "Ti", "Ti", "Ti", "Ti", "Ti", "Ti", "Ti", "Ti", "Se", "Ti", "Ti", "Ti", "Ti", "Ti", "Ti", "Ti", "Ti", "Ti", "Ti", "Ti", "Se", "Se", "Se", "Se", "Se", "Zn", "Se", "Ti", "Zn", "Se", "Zn", "Se", "Se", "Se", "Se", "Zn", "Zn", "Zn", "Zn", "Zn", "Zn", "Zn", "Zn", "Se", "Se", "Se", "Se", "Se", "Se", "Se", "Se", "Zn", "Zn", "Zn", "Zn", "Se", "Se", "Se", "Se", "Zn", "Zn", "Zn", "Zn", "Se", "Se", "Se", "Se", "Zn", "Zn", "Zn", "Zn", "Se", "Se", "Se", "Se", "Zn", "Zn", "Zn", "Zn", "Se", "Se", "Se", "Se", "Zn", "Zn", "Zn", "Zn", "Se", "Se", "Se", "Se", "Zn", "Zn", "Zn", "Zn", "Se", "Se", "Se", "Se", "Zn", "Zn", "Zn", "Zn", "Se", "Se", "Zn", "Se", "Se", "Zn", "Zn", "Zn", "Zn", "Zn", "Se", "Se", "Zn", "Se", "Se", "Zn", "Zn", "Ti", "Se", "Zn", "Se", "Zn", "Ti", "Se", "Se", "Ti", "Se", "Se", "Ti", "Ti", "Ti", "Ti", "Ti", "Ti", "Se", "Zn", "Ti", "Se", "Se", "Ti", "Ti", "Ti", "Ti", "Ti", "Ti", "Ti", "Ti", "Ti", "Ti", "Ti", "Ti", "Ti", "Ti", "Ti", "Ti", "Ti", "Ti", "Ti", "Ti", "Ti", "Ti", "Ti", "Ti", "Ti", "Ti", "Ti", "Ti", "Ti", "Ti", "Ti", "Ti", "Ti", "Ti", "Ti", "Ti"], "cartesian_positions_angstrom": [[-14.531, 1.269, -18.164], [-6.404, 3.741, -18.048], [-1.109, 0.678, -17.906], [-9.054, 2.824, -17.983], [-11.824, 2.091, -18.057], [-6.018, 1.064, -18.156], [-0.531, 3.509, -18.053], [-8.55, 0.079, -17.868], [-13.873, 4.273, -17.97], [-3.586, 4.8, -17.875], [-11.228, 5.048, -17.872], [-3.303, 2.104, -17.78], [-4.882, 0.692, -15.924], [-10.151, 1.248, -15.818], [-15.038, 2.63, -15.862], [-15.602, 5.468, -15.823], [-7.069, 4.877, -15.682], [-12.91, 0.499, -15.776], [-9.686, 4.201, -15.784], [-7.307, 2.087, -15.723], [-12.444, 3.372, -15.744], [-1.823, 3.398, -15.692], [-2.438, 0.448, -15.422], [-4.533, 3.525, -15.57], [-8.494, 0.432, -13.984], [-0.596, 1.6, -14.04], [-14.222, 4.425, -13.929], [-6.221, 3.278, -13.714], [-11.707, 1.848, -13.779], [-11.333, 5.011, -13.762], [-2.857, 4.354, -13.669], [-14.17, 1.586, -13.486], [-7.568, 4.539, -12.199], [-11.619, 4.221, -11.56], [-9.418, 3.632, -10.926], [-14.05, 1.542, -10.315], [-5.967, 1.41, -10.212], [-1.986, 1.51, -10.18], [-9.829, 1.466, -9.912], [-12.01, 0.266, -9.968], [-7.88, 5.619, -9.918], [0.01, 0.362, -9.606], [-3.947, 0.316, -9.579], [-6.023, 2.697, -8.125], [-1.99, 2.784, -8.1], [-13.966, 2.823, -8.122], [-10.022, 2.879, -7.936], [0.023, 4.228, -8.02], [-4.012, 4.184, -8.0], [-12.017, 4.312, -8.011], [-7.96, 4.205, -7.941], [-14.025, 1.417, -6.011], [-10.018, 1.417, -6.011], [-6.011, 1.417, -6.011], [-2.004, 1.417, -6.011], [-12.022, 0.0, -6.011], [-8.014, 0.0, -6.011], [-4.007, 0.0, -6.011], [0.0, 0.0, -6.011], [-12.022, 4.25, -4.007], [-8.014, 4.25, -4.007], [-4.007, 4.25, -4.007], [0.0, 4.25, -4.007], [-10.018, 2.834, -4.007], [-6.011, 2.834, -4.007], [-2.004, 2.834, -4.007], [-14.025, 2.834, -4.007], [-10.018, 1.417, -2.004], [-6.011, 1.417, -2.004], [-2.004, 1.417, -2.004], [-14.025, 1.417, -2.004], [-8.014, 0.0, -2.004], [-4.007, 0.0, -2.004], [0.0, 0.0, -2.004], [-12.022, 0.0, -2.004], [-8.014, 4.25, 0.0], [-4.007, 4.25, 0.0], [0.0, 4.25, 0.0], [-12.022, 4.25, 0.0], [-6.011, 2.834, 0.0], [-2.004, 2.834, 0.0], [-14.025, 2.834, 0.0], [-10.018, 2.834, 0.0], [-6.011, 1.417, 2.004], [-2.004, 1.417, 2.004], [-14.025, 1.417, 2.004], [-10.018, 1.417, 2.004], [-4.007, 0.0, 2.004], [0.0, 0.0, 2.004], [-12.022, 0.0, 2.004], [-8.014, 0.0, 2.004], [-4.007, 4.25, 4.007], [0.0, 4.25, 4.007], [-12.022, 4.25, 4.007], [-8.014, 4.25, 4.007], [-2.004, 2.834, 4.007], [-14.025, 2.834, 4.007], [-10.018, 2.834, 4.007], [-6.011, 2.834, 4.007], [-2.004, 1.417, 6.011], [-14.025, 1.417, 6.011], [-10.018, 1.417, 6.011], [-6.011, 1.417, 6.011], [0.0, 0.0, 6.011], [-12.022, 0.0, 6.011], [-8.014, 0.0, 6.011], [-4.007, 0.0, 6.011], [-12.017, 4.139, 7.967], [-8.02, 4.24, 7.986], [-1.977, 2.968, 7.881], [-4.036, 4.32, 8.033], [-15.975, 4.285, 8.054], [-6.014, 2.864, 7.952], [-9.969, 2.765, 8.09], [-14.071, 2.734, 8.166], [-12.024, 0.219, 9.561], [-3.98, 0.229, 9.92], [-1.946, 1.511, 9.805], [-6.05, 1.589, 10.037], [-7.799, 5.488, 10.142], [-9.875, 1.217, 10.113], [-13.906, 1.465, 10.284], [-0.613, 4.944, 10.38], [-7.326, 3.348, 11.209], [-2.526, 2.733, 11.953], [-3.625, 4.934, 12.174], [-11.252, 0.937, 12.224], [-11.356, 3.77, 12.357], [-6.804, 5.312, 12.687], [-13.539, 2.425, 12.862], [-0.316, 2.061, 12.851], [-14.44, 4.904, 12.884], [-1.054, 4.686, 13.001], [-8.243, 2.534, 13.311], [-4.047, 2.082, 13.911], [-12.258, 5.093, 14.418], [-10.607, 2.495, 14.502], [-4.798, 4.291, 14.899], [-15.493, 0.784, 14.883], [-6.39, 1.464, 14.75], [-1.697, 2.864, 14.96], [-9.729, 5.757, 15.007], [-14.904, 3.83, 15.092], [-7.575, 4.23, 15.12], [-1.993, 5.493, 15.315], [-13.048, 1.626, 15.282], [-3.845, 1.485, 16.451], [-12.156, 3.509, 16.745], [-9.621, 4.044, 16.91], [-6.137, 5.687, 17.062], [-1.21, 1.496, 17.178], [-8.521, 1.325, 17.001], [-14.576, 2.398, 17.26], [-13.933, 5.447, 17.083], [-11.273, 0.854, 17.074], [-6.129, 2.881, 17.035], [-3.24, 4.209, 17.222], [-0.45, 4.488, 17.217], [-5.048, 4.507, 19.276], [-2.15, 5.647, 19.329], [-7.658, 4.107, 18.888], [-10.015, 2.566, 19.263], [-12.897, 1.541, 19.298], [-15.592, 0.815, 19.299], [-4.306, 1.723, 19.312], [-1.68, 2.943, 19.424], [-7.076, 1.376, 19.441], [-9.72, 5.585, 19.255], [-12.266, 4.489, 19.462], [-14.947, 3.78, 19.516], [-5.866, 2.986, 21.48], [-3.348, 4.06, 21.365], [-8.634, 1.667, 21.658], [-11.255, 0.74, 21.466], [-13.937, 5.664, 21.506], [-0.652, 4.728, 21.552], [-5.578, 0.292, 21.595], [-2.707, 1.311, 21.702], [-8.1, 4.513, 21.612], [-10.666, 3.701, 21.796], [-13.313, 2.942, 21.659], [-16.046, 2.007, 21.754]]}}, {"contact_face": "(10-10)", "contact_strains_percent": [3.9, 0.3], "area_angstrom2": 113.5, "formula": "Se70Ti82Zn62", "electron_barrier_eV": 0.42, "hole_barrier_eV": 1.87, "interface_energy_J_per_m2": -0.15, "rough_electron_barriers_at_the_semiconductors_upper_and_lower_faces_from_the_field_in_its_middle_eV": [0.33, 0.5], "depth_of_the_deepest_atom_whose_bonding_differs_from_the_bulks_angstrom": 4.4, "k_mesh": [4, 2, 1], "largest_force_eV_per_angstrom": 0.095, "relaxation_settled": true, "thickest_mixed_layer_angstrom": 1.3, "contact_atoms": 82, "contact_atoms_over_3.6_angstrom_from_the_semiconductors": 38, "structure_from_the_learned_potential": {"lattice_angstrom": [[-8.015, 5.667, 0.0], [-4.007, -11.334, 0.0], [-0.826, -1.328, 39.223]], "species": ["Ti", "Ti", "Ti", "Ti", "Ti", "Ti", "Ti", "Ti", "Ti", "Ti", "Ti", "Ti", "Ti", "Ti", "Ti", "Ti", "Se", "Zn", "Ti", "Zn", "Ti", "Ti", "Se", "Ti", "Se", "Ti", "Ti", "Ti", "Ti", "Se", "Se", "Ti", "Zn", "Se", "Zn", "Se", "Se", "Se", "Se", "Zn", "Zn", "Zn", "Se", "Zn", "Se", "Zn", "Se", "Zn", "Se", "Se", "Zn", "Se", "Se", "Se", "Se", "Se", "Zn", "Zn", "Zn", "Zn", "Zn", "Se", "Se", "Se", "Se", "Se", "Zn", "Zn", "Zn", "Zn", "Zn", "Se", "Se", "Se", "Se", "Se", "Zn", "Zn", "Zn", "Zn", "Zn", "Se", "Se", "Se", "Se", "Se", "Zn", "Zn", "Zn", "Zn", "Zn", "Se", "Se", "Se", "Se", "Se", "Zn", "Zn", "Zn", "Zn", "Zn", "Se", "Se", "Se", "Se", "Se", "Zn", "Zn", "Zn", "Zn", "Zn", "Se", "Se", "Se", "Se", "Se", "Zn", "Zn", "Zn", "Zn", "Zn", "Se", "Se", "Se", "Zn", "Se", "Se", "Zn", "Zn", "Zn", "Zn", "Zn", "Zn", "Se", "Zn", "Se", "Zn", "Se", "Zn", "Se", "Se", "Se", "Se", "Zn", "Zn", "Zn", "Zn", "Se", "Se", "Ti", "Se", "Ti", "Se", "Se", "Ti", "Ti", "Ti", "Zn", "Zn", "Ti", "Ti", "Ti", "Se", "Se", "Ti", "Se", "Ti", "Ti", "Ti", "Ti", "Ti", "Ti", "Ti", "Ti", "Ti", "Ti", "Ti", "Ti", "Ti", "Ti", "Ti", "Ti", "Ti", "Ti", "Ti", "Ti", "Ti", "Ti", "Ti", "Ti", "Ti", "Ti", "Ti", "Ti", "Ti", "Ti", "Ti", "Ti", "Ti", "Ti", "Ti", "Ti", "Ti", "Ti", "Ti", "Ti", "Ti", "Ti", "Ti", "Ti", "Ti", "Ti", "Ti", "Ti"], "cartesian_positions_angstrom": [[-6.229, -5.95, -15.66], [-10.753, -4.536, -15.585], [-9.806, -1.86, -15.562], [-8.769, 1.155, -15.427], [-4.429, -0.494, -15.25], [-7.165, -8.608, -15.006], [-7.774, 3.894, -14.956], [-5.348, -3.416, -14.807], [-4.424, -8.213, -14.533], [-2.601, -2.703, -14.461], [-1.541, 0.446, -14.503], [-6.054, 1.84, -14.344], [-3.264, -5.444, -14.401], [-9.082, -6.553, -14.567], [-8.128, -3.928, -14.369], [-7.361, -1.053, -14.273], [-3.782, 0.843, -13.184], [-11.132, -5.02, -13.172], [-6.256, -5.776, -13.178], [-4.792, -1.72, -12.946], [-9.87, -2.39, -12.832], [-8.746, 1.577, -12.786], [-1.085, -1.529, -12.684], [-5.866, -8.889, -12.283], [-4.054, -6.852, -12.253], [-6.941, -2.877, -12.09], [-6.576, 3.699, -12.153], [-4.077, -4.095, -12.111], [-6.09, 0.471, -12.052], [-7.983, -7.512, -12.464], [-8.247, -0.716, -11.762], [-8.842, -5.154, -11.861], [-11.384, -5.228, -10.649], [-6.233, -4.807, -10.687], [-4.652, -1.536, -10.481], [-6.304, 2.043, -10.194], [-9.675, -3.363, -10.345], [-2.317, -3.909, -10.316], [-5.639, -10.019, -10.098], [-3.889, -5.696, -9.817], [-9.359, -6.831, -9.889], [-5.964, -8.644, -8.111], [-4.001, -1.408, -8.097], [-1.94, -2.776, -7.99], [-7.959, -1.182, -8.105], [-6.156, 2.924, -7.793], [-8.036, 4.389, -8.079], [-9.822, -2.681, -7.896], [-3.994, -7.128, -7.97], [-7.978, -7.185, -7.956], [-6.085, -2.469, -7.563], [-6.011, -4.25, -6.011], [-6.011, 1.417, -6.011], [-2.004, -4.25, -6.011], [-6.011, -9.918, -6.011], [-10.018, -4.25, -6.011], [-4.007, 0.0, -6.011], [-8.014, -5.667, -6.011], [0.0, 0.0, -6.011], [-4.007, -5.667, -6.011], [-8.014, 0.0, -6.011], [-4.007, -1.417, -4.007], [-8.014, -7.084, -4.007], [-8.014, 4.25, -4.007], [-4.007, -7.084, -4.007], [-8.014, -1.417, -4.007], [-6.011, -8.501, -4.007], [-6.011, -2.834, -4.007], [-10.018, -2.834, -4.007], [-2.004, -2.834, -4.007], [-6.011, 2.834, -4.007], [-6.011, -9.918, -2.004], [-6.011, -4.25, -2.004], [-10.018, -4.25, -2.004], [-2.004, -4.25, -2.004], [-6.011, 1.417, -2.004], [-4.007, -5.667, -2.004], [-4.007, 0.0, -2.004], [-8.014, 0.0, -2.004], [-4.007, -11.334, -2.004], [-8.014, -5.667, -2.004], [-4.007, -7.084, 0.0], [-4.007, -1.417, 0.0], [-8.014, -1.417, 0.0], [-8.014, 4.25, 0.0], [-8.014, -7.084, 0.0], [-2.004, -2.834, 0.0], [-6.011, -8.501, 0.0], [-6.011, 2.834, 0.0], [-10.018, -2.834, 0.0], [-6.011, -2.834, 0.0], [-2.004, -4.25, 2.004], [-6.011, -9.918, 2.004], [-6.011, 1.417, 2.004], [-10.018, -4.25, 2.004], [-6.011, -4.25, 2.004], [-4.007, -11.334, 2.004], [-4.007, -5.667, 2.004], [-8.014, -5.667, 2.004], [-8.014, 0.0, 2.004], [-4.007, 0.0, 2.004], [-8.014, 4.25, 4.007], [-4.007, -7.084, 4.007], [-8.014, -7.084, 4.007], [-8.014, -1.417, 4.007], [-4.007, -1.417, 4.007], [-10.018, -2.834, 4.007], [-2.004, -2.834, 4.007], [-6.011, -2.834, 4.007], [-6.011, 2.834, 4.007], [-6.011, -8.501, 4.007], [-10.018, -4.25, 6.011], [-2.004, -4.25, 6.011], [-6.011, -4.25, 6.011], [-6.011, 1.417, 6.011], [-6.011, -9.918, 6.011], [-8.014, 0.0, 6.011], [-4.007, -11.334, 6.011], [-4.007, 0.0, 6.011], [-8.014, -5.667, 6.011], [-4.007, -5.667, 6.011], [-8.023, 4.158, 7.934], [-3.995, -1.476, 8.002], [-8.037, -7.124, 8.059], [-10.02, -2.712, 7.893], [-8.011, -1.35, 8.057], [-4.016, -7.03, 8.098], [-6.056, -2.809, 7.979], [-5.997, -8.474, 8.001], [-1.993, -2.918, 8.036], [-6.017, 2.734, 8.08], [-4.111, 0.295, 9.567], [-7.961, 5.637, 9.799], [-10.025, -4.199, 9.808], [-8.046, -5.644, 9.978], [-5.962, -4.307, 9.95], [-7.901, 0.115, 10.034], [-1.982, 1.366, 10.031], [-3.922, -5.655, 10.136], [-1.987, -4.161, 10.14], [-5.969, 1.531, 10.206], [-7.297, 4.359, 11.791], [-7.988, -1.539, 11.978], [-2.206, -2.301, 11.954], [-10.897, -3.919, 12.026], [-6.935, -3.722, 12.047], [-5.772, -9.119, 12.348], [-3.914, -6.822, 12.486], [-8.041, -6.048, 12.551], [-9.726, -1.137, 13.699], [-4.907, -0.235, 13.722], [-8.236, 3.37, 13.788], [-5.022, -3.596, 13.865], [-9.523, 1.298, 13.81], [-10.329, -5.768, 13.958], [-3.945, -8.836, 14.286], [-7.092, -2.016, 14.468], [-6.391, -7.512, 14.655], [-2.956, 1.343, 14.533], [-7.203, -4.83, 14.613], [-2.905, -2.011, 14.671], [-7.095, 0.766, 14.726], [-0.761, -0.023, 14.756], [-9.362, -3.451, 14.815], [-4.187, -5.781, 14.936], [-5.975, 3.17, 15.085], [-4.715, -0.276, 16.284], [-9.462, 1.253, 16.356], [-5.363, -3.249, 16.439], [-10.201, -1.632, 16.416], [-8.137, 3.895, 16.498], [-11.075, -4.529, 16.553], [-3.799, 2.584, 16.698], [-6.44, -5.903, 16.836], [-1.978, 0.438, 17.023], [-7.374, -0.838, 17.076], [-8.098, -3.635, 17.134], [-9.264, -6.466, 16.975], [-4.811, -8.048, 17.051], [-6.504, 1.738, 17.346], [-2.906, -2.23, 17.432], [-3.786, -5.287, 17.533], [-9.468, -0.238, 18.994], [-5.236, -1.657, 18.988], [-10.608, -2.972, 18.826], [-6.072, -4.38, 19.069], [-7.752, 5.286, 18.819], [-7.174, -7.442, 18.94], [-8.695, 2.485, 18.989], [-4.159, 1.007, 18.91], [-4.408, -6.659, 19.699], [-7.898, -2.448, 19.792], [-5.399, -9.501, 19.527], [-8.881, -5.17, 19.464], [-2.403, -1.003, 19.848], [-5.852, 3.316, 19.522], [-3.367, -3.777, 19.861], [-6.803, 0.549, 19.928], [-10.126, -1.67, 21.4], [-5.567, -3.029, 21.537], [-11.141, -4.532, 21.191], [-6.707, -5.984, 21.317], [-8.096, 3.919, 21.453], [-3.702, 2.477, 21.382], [-9.138, 1.143, 21.535], [-4.601, -0.307, 21.718], [-4.857, -8.114, 22.066], [-8.264, -3.838, 22.299], [-1.864, 0.494, 22.22], [-9.396, -6.588, 22.054], [-2.826, -2.427, 22.434], [-6.38, 1.841, 22.429], [-4.06, -5.325, 22.331], [-7.381, -1.025, 22.267]]}, "structure_relaxed_in_r2scan": {"lattice_angstrom": [[-8.015, 5.667, 0.0], [-4.007, -11.334, 0.0], [-0.826, -1.354, 39.188]], "species": ["Ti", "Ti", "Ti", "Ti", "Ti", "Ti", "Ti", "Ti", "Ti", "Ti", "Ti", "Ti", "Ti", "Ti", "Ti", "Ti", "Se", "Zn", "Ti", "Zn", "Ti", "Ti", "Se", "Ti", "Se", "Ti", "Ti", "Ti", "Ti", "Se", "Se", "Ti", "Zn", "Se", "Zn", "Se", "Se", "Se", "Se", "Zn", "Zn", "Zn", "Se", "Zn", "Se", "Zn", "Se", "Zn", "Se", "Se", "Zn", "Se", "Se", "Se", "Se", "Se", "Zn", "Zn", "Zn", "Zn", "Zn", "Se", "Se", "Se", "Se", "Se", "Zn", "Zn", "Zn", "Zn", "Zn", "Se", "Se", "Se", "Se", "Se", "Zn", "Zn", "Zn", "Zn", "Zn", "Se", "Se", "Se", "Se", "Se", "Zn", "Zn", "Zn", "Zn", "Zn", "Se", "Se", "Se", "Se", "Se", "Zn", "Zn", "Zn", "Zn", "Zn", "Se", "Se", "Se", "Se", "Se", "Zn", "Zn", "Zn", "Zn", "Zn", "Se", "Se", "Se", "Se", "Se", "Zn", "Zn", "Zn", "Zn", "Zn", "Se", "Se", "Se", "Zn", "Se", "Se", "Zn", "Zn", "Zn", "Zn", "Zn", "Zn", "Se", "Zn", "Se", "Zn", "Se", "Zn", "Se", "Se", "Se", "Se", "Zn", "Zn", "Zn", "Zn", "Se", "Se", "Ti", "Se", "Ti", "Se", "Se", "Ti", "Ti", "Ti", "Zn", "Zn", "Ti", "Ti", "Ti", "Se", "Se", "Ti", "Se", "Ti", "Ti", "Ti", "Ti", "Ti", "Ti", "Ti", "Ti", "Ti", "Ti", "Ti", "Ti", "Ti", "Ti", "Ti", "Ti", "Ti", "Ti", "Ti", "Ti", "Ti", "Ti", "Ti", "Ti", "Ti", "Ti", "Ti", "Ti", "Ti", "Ti", "Ti", "Ti", "Ti", "Ti", "Ti", "Ti", "Ti", "Ti", "Ti", "Ti", "Ti", "Ti", "Ti", "Ti", "Ti", "Ti", "Ti", "Ti"], "cartesian_positions_angstrom": [[-6.13, -5.975, -15.648], [-10.737, -4.524, -15.545], [-9.787, -1.815, -15.551], [-8.816, 1.153, -15.464], [-4.433, -0.477, -15.256], [-7.229, -8.56, -15.023], [-7.842, 3.864, -14.943], [-5.4, -3.405, -14.756], [-4.477, -8.161, -14.559], [-2.635, -2.69, -14.482], [-1.549, 0.485, -14.579], [-6.158, 1.847, -14.373], [-3.356, -5.4, -14.412], [-9.163, -6.557, -14.553], [-8.169, -3.892, -14.386], [-7.354, -0.998, -14.294], [-3.718, 0.852, -13.197], [-11.274, -4.948, -13.149], [-6.279, -5.714, -13.151], [-4.816, -1.705, -12.911], [-9.872, -2.363, -12.847], [-8.693, 1.581, -12.863], [-1.138, -1.541, -12.672], [-5.868, -8.854, -12.297], [-4.088, -6.828, -12.244], [-6.995, -2.946, -12.105], [-6.609, 3.766, -12.174], [-4.094, -4.026, -12.068], [-6.007, 0.485, -12.026], [-8.006, -7.509, -12.47], [-8.172, -0.707, -11.77], [-8.942, -5.167, -11.957], [-11.434, -5.154, -10.665], [-6.215, -4.77, -10.583], [-4.304, -1.419, -10.515], [-6.343, 2.06, -10.191], [-9.641, -3.331, -10.364], [-2.274, -3.941, -10.274], [-5.701, -10.068, -10.088], [-3.916, -5.683, -9.812], [-9.462, -6.766, -9.865], [-5.982, -8.647, -8.156], [-3.99, -1.414, -8.059], [-1.937, -2.8, -8.019], [-7.963, -1.174, -8.098], [-6.131, 2.904, -7.823], [-8.024, 4.373, -8.051], [-9.822, -2.682, -7.928], [-3.993, -7.137, -7.959], [-7.99, -7.157, -7.972], [-6.09, -2.481, -7.604], [-6.011, -4.25, -6.011], [-6.011, 1.417, -6.011], [-2.004, -4.25, -6.011], [-6.011, -9.918, -6.011], [-10.018, -4.25, -6.011], [-4.007, 0.0, -6.011], [-8.014, -5.667, -6.011], [0.0, 0.0, -6.011], [-4.007, -5.667, -6.011], [-8.014, 0.0, -6.011], [-4.007, -1.417, -4.007], [-8.014, -7.084, -4.007], [-8.014, 4.25, -4.007], [-4.007, -7.084, -4.007], [-8.014, -1.417, -4.007], [-6.011, -8.501, -4.007], [-6.011, -2.834, -4.007], [-10.018, -2.834, -4.007], [-2.004, -2.834, -4.007], [-6.011, 2.834, -4.007], [-6.011, -9.918, -2.004], [-6.011, -4.25, -2.004], [-10.018, -4.25, -2.004], [-2.004, -4.25, -2.004], [-6.011, 1.417, -2.004], [-4.007, -5.667, -2.004], [-4.007, 0.0, -2.004], [-8.014, 0.0, -2.004], [-4.007, -11.334, -2.004], [-8.014, -5.667, -2.004], [-4.007, -7.084, 0.0], [-4.007, -1.417, 0.0], [-8.014, -1.417, 0.0], [-8.014, 4.25, 0.0], [-8.014, -7.084, 0.0], [-2.004, -2.834, 0.0], [-6.011, -8.501, 0.0], [-6.011, 2.834, 0.0], [-10.018, -2.834, 0.0], [-6.011, -2.834, 0.0], [-2.004, -4.25, 2.004], [-6.011, -9.918, 2.004], [-6.011, 1.417, 2.004], [-10.018, -4.25, 2.004], [-6.011, -4.25, 2.004], [-4.007, -11.334, 2.004], [-4.007, -5.667, 2.004], [-8.014, -5.667, 2.004], [-8.014, 0.0, 2.004], [-4.007, 0.0, 2.004], [-8.014, 4.25, 4.007], [-4.007, -7.084, 4.007], [-8.014, -7.084, 4.007], [-8.014, -1.417, 4.007], [-4.007, -1.417, 4.007], [-10.018, -2.834, 4.007], [-2.004, -2.834, 4.007], [-6.011, -2.834, 4.007], [-6.011, 2.834, 4.007], [-6.011, -8.501, 4.007], [-10.018, -4.25, 6.011], [-2.004, -4.25, 6.011], [-6.011, -4.25, 6.011], [-6.011, 1.417, 6.011], [-6.011, -9.918, 6.011], [-8.014, 0.0, 6.011], [-4.007, -11.334, 6.011], [-4.007, 0.0, 6.011], [-8.014, -5.667, 6.011], [-4.007, -5.667, 6.011], [-8.016, 4.16, 7.919], [-4.015, -1.5, 7.97], [-8.042, -7.103, 8.061], [-10.038, -2.712, 7.92], [-8.019, -1.353, 8.044], [-4.028, -7.013, 8.092], [-6.083, -2.838, 8.022], [-6.006, -8.463, 8.015], [-1.994, -2.909, 8.044], [-6.009, 2.732, 8.103], [-4.118, 0.243, 9.577], [-7.972, 5.63, 9.812], [-10.041, -4.188, 9.827], [-8.074, -5.652, 10.036], [-6.01, -4.284, 10.006], [-7.922, 0.126, 10.033], [-2.004, 1.342, 9.986], [-3.945, -5.613, 10.156], [-1.989, -4.146, 10.133], [-5.963, 1.511, 10.199], [-7.298, 4.318, 11.736], [-7.915, -1.396, 12.045], [-2.244, -2.314, 11.957], [-10.977, -3.804, 12.01], [-7.013, -3.667, 12.138], [-5.642, -9.214, 12.275], [-3.858, -6.788, 12.46], [-8.063, -6.08, 12.561], [-9.694, -1.148, 13.772], [-4.683, -0.133, 13.736], [-8.196, 3.399, 13.782], [-5.026, -3.572, 13.825], [-9.411, 1.298, 13.762], [-10.37, -5.756, 13.92], [-4.013, -8.843, 14.279], [-7.209, -2.122, 14.564], [-6.398, -7.435, 14.638], [-2.88, 1.446, 14.444], [-7.236, -4.832, 14.637], [-2.886, -2.135, 14.668], [-6.945, 0.792, 14.693], [-0.819, -0.059, 14.716], [-9.417, -3.48, 14.869], [-4.147, -5.733, 14.857], [-5.942, 3.196, 15.054], [-4.671, -0.315, 16.299], [-9.37, 1.144, 16.313], [-5.368, -3.193, 16.373], [-10.372, -1.628, 16.474], [-8.096, 3.914, 16.512], [-11.132, -4.581, 16.556], [-3.792, 2.569, 16.653], [-6.347, -5.93, 16.795], [-1.971, 0.406, 16.984], [-7.338, -0.839, 17.028], [-8.064, -3.624, 17.145], [-9.181, -6.408, 16.951], [-4.955, -8.24, 17.108], [-6.51, 1.748, 17.304], [-2.897, -2.288, 17.393], [-3.772, -5.156, 17.514], [-9.443, -0.24, 18.906], [-5.216, -1.667, 18.95], [-10.638, -3.045, 18.82], [-6.058, -4.383, 19.06], [-7.749, 5.279, 18.842], [-7.141, -7.428, 18.931], [-8.67, 2.502, 18.991], [-4.106, 1.052, 18.898], [-4.357, -6.654, 19.638], [-7.884, -2.435, 19.771], [-5.358, -9.504, 19.615], [-8.862, -5.194, 19.504], [-2.432, -1.013, 19.832], [-5.843, 3.305, 19.554], [-3.362, -3.776, 19.858], [-6.775, 0.506, 19.868], [-10.131, -1.683, 21.34], [-5.557, -3.003, 21.492], [-11.071, -4.528, 21.217], [-6.68, -6.0, 21.276], [-8.086, 3.967, 21.423], [-3.718, 2.464, 21.39], [-9.163, 1.109, 21.447], [-4.592, -0.295, 21.674], [-4.82, -8.098, 22.022], [-8.22, -3.845, 22.248], [-1.838, 0.532, 22.172], [-9.361, -6.605, 22.088], [-2.802, -2.454, 22.369], [-6.454, 1.836, 22.338], [-4.109, -5.294, 22.279], [-7.402, -1.011, 22.208]]}}], "notes_on_the_results": {"notes": ["in cells 1, 2, 3 and 4 the two interfaces together are rich in the semiconductor's anions, as the search could choose among a face's endings and add atoms; a real contact with fewer to draw on could have another barrier", "the chemical potentials given are in the middle of the range that the two crystals allow; the search could add or remove atoms at those, as if from a reservoir, and the interface energy includes what that gained; had the two crystals been their only source, with pure elements left over, the same cells would give about 0.4 J/m², or less if those elements reacted in turn", "in 3 of its 4 cells the two crystals have mixed, so the interface isn't abrupt: the barrier there is that of the mixed layer found, and not of the contact's own crystal and face, and the interface energy includes the heat of that reaction, as far as this thin cell and short search let it go", "the calculated gap is 0.2 to 0.4 eV narrower than the measured one"]}, "run_times": ["structure search with the learned potential PET-MAD, 7 runs (181 to 231 atoms): 664 to 1,109 s each on 16 vCPUs (AMD EPYC).", "r²SCAN relaxation in our DFT code, 4 runs (182 to 214 atoms): 420 to 761 s each on 60 vCPUs (AMD EPYC).", "r²SCAN single point in our DFT code (186 atoms): 793 s on 60 vCPUs (AMD EPYC).", "r²SCAN single point in our DFT code, 3 runs (182 to 214 atoms): 237 to 348 s each on 60 vCPUs (AMD EPYC, Intel Xeon)."]}